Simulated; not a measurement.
{"formula": "KMnCl3", "space_group": "P4/mbm", "property": "effective masses", "method": {"name": "r²SCAN+U without spin–orbit coupling or phonons, as the bare bands' conductivity masses, averaged over each edge's carriers at 300 K", "program": "The DFT code and BoltzTraP2 26.3.1"}, "notes": ["A carrier's mass is the harmonic mean over directions.", "The distance to the next band is the least at one k-point, among the states within 0.1 eV of the edge.", "The moments are held in their order, which a real crystal may have lost at 300 K. Another order, even of nearly the same energy, can halve or double a heavy mass.", "These masses can depend strongly on the U, and with the same U two codes differed by a quarter in one of our tests. Real carriers in such a crystal may hop as small polarons, which are left out.", "The remaining notes are on the crystal's structure and ground state.", "In our tests on five chlorides and bromides, the gap in r²SCAN with a U was up to 1.5 eV too narrow.", "r²SCAN+U can choose the wrong magnetic order, or give one to a crystal that really has none."], "caution": "Some of these results are doubtful; see the notes after them.", "values": {"electron_mass_mₑ": 1.1, "electron_masses_by_direction_mₑ": {"in the ab plane": 1.1, "along c": 1.2}, "electron_density_of_states_mass_mₑ": 1.7, "effective_density_of_conduction_states_at_300_K_per_cm3": 5.4e+19, "distance_to_the_next_conduction_band_of_its_spin_eV": 0.0, "hole_mass_mₑ": 6.1, "hole_masses_by_direction_mₑ": {"in the ab plane": 4.9, "along c": 12}, "hole_density_of_states_mass_mₑ": 14, "effective_density_of_valence_states_at_300_K_per_cm3": 1.4e+21, "distance_to_the_next_valence_band_of_its_spin_eV": 0.0}, "structure": {"cell": {"a": 6.979, "c": 5.142}, "sites": [["K", "2c", 0, 0.5, 0.5], ["Mn", "2a", 0, 0, 0], ["Cl", "2b", 0, 0, 0.5], ["Cl", "4g", 0.1939, 0.6939, 0]], "relaxed_in": "r²SCAN+U (U = 1.7 eV on Mn)", "starting_structure": "a calculated one from the Materials Cloud three-dimensional crystals database, as copied in the data set Massive Atomic Diversity"}, "ground_state": {"method": "r²SCAN+U", "program": "dft", "energy_above_hull_meV_per_atom": 10, "magnetic_order": "antiferromagnetic"}, "notes_on_the_results": {"notes": ["Two bands of one spin meet at the conduction bottom.", "Two bands of one spin meet at the valence top.", "The magnetic cell is twice as large as the crystal's primitive cell. That folds the bands, so the next band can be the same one, brought from another wavevector.", "The remaining notes are on the crystal's structure and ground state.", "The crystal lies 10 meV per atom above another structure of this formula, one from the Materials Project in space group Pnma."], "on_the_method": {"known_error": "We have no test on magnets or on bands as narrow as its holes', whose masses depend strongly on the functional and the U, and whose real carriers often hop as small polarons."}}, "run_times": {"this_property": ["r²SCAN+U single point with band energies, 7 runs (20 atoms, 72 k-points, spin-polarised): from 7 s (bands at 1 k-point) to 1.7 min (bands at 320 k-points) on 16 vCPUs (AMD EPYC), summing to 4.9 min.", "BoltzTraP2, band interpolation and Boltzmann transport (20 atoms, 24 bands, 364 irreducible k-points): 11 s on 4 vCPUs (AMD EPYC).", "Together these used 79 vCPU-minutes."]}}